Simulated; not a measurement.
{"formula": "CsVO3", "space_group": "Pbcm", "property": "relaxed structure and ground state", "method": {"name": "HSEsol", "program": "dft", "in_general": "The crystal is relaxed with density functional theory in a plane-wave PAW code, using HSEsol, a hybrid of PBEsol with a quarter of exact exchange at short range, with spin. DFT starts from a learned potential's guess (PET-MAD or PET-OMat) where that lies near the starting structure, and from the starting structure too where the guess goes far. A few collinear magnetic orders are tried wherever a moment survives, and the relaxation keeps the starting symmetry unless such an order lowers it. All this is at 0 K, for perfectly ordered crystals, without zero-point energy, spin–orbit coupling, a Hubbard U or long-range dispersion forces. Here r²SCAN relaxes each crystal first and searches its magnetic orders. HSEsol then relaxes it again on a coarser k-mesh, and its energy is corrected to the usual mesh by the change that r²SCAN shows between the two. In HSE06, where we tested it, that leaves an error of about 2 meV per atom in an insulator, and up to 20 in a metal. Where both functionals give a crystal no moments and a gap of over 0.15 eV, and r²SCAN shows that the coarser mesh displaces its structure, that is corrected in the same way.", "caveats": ["HSEsol keeps HSE06's screening length, which HSE06's authors chose partly by its agreement with 13 solids' measured band gaps, and this crystal may have been among them."]}, "values": {"volume_Å3_per_atom": 18.88, "density_g_per_cm3": 4.08, "formation_energy_eV_per_atom": -2.458, "band_gap_eV": 4.85, "least_direct_gap_eV": 4.88, "magnetic_order": "none"}, "structure": {"cell": {"a": 5.422, "b": 12.164, "c": 5.727}, "sites": [["Cs", "4d", 0.0891, 0.0972, 0.25], ["V", "4d", 0.4508, 0.8281, 0.25], ["O", "4c", 0.4578, 0.25, 0], ["O", "4d", 0.1548, 0.848, 0.25], ["O", "4d", 0.4086, 0.4449, 0.25]], "relaxed_in": "HSEsol", "starting_structure": "a measured one from the Crystallography Open Database", "before_relaxation": {"space_group": "Pbcm", "cell": {"a": 5.393, "b": 12.249, "c": 5.786}, "sites": [["Cs", "4d", 0.0817, 0.099, 0.25], ["V", "4d", 0.4511, 0.8277, 0.25], ["O", "4c", 0.4545, 0.25, 0], ["O", "4d", 0.1512, 0.8459, 0.25], ["O", "4d", 0.4099, 0.4467, 0.25]]}}, "measured": ["Measured at an unlisted temperature: a = 5.393 Å, b = 12.249 Å and c = 5.786 Å (Hawthorne and Calvo, Journal of Solid State Chemistry 22, 157, 1977; COD 1527493). The relaxed volume is 1.2% smaller. In the measured cell, the relaxed fractional coordinates put every atom within 0.05 Å of its measured place."], "notes_on_the_results": {"notes": ["Relaxed CsVO₃: space group Pbcm, 20 atoms in the primitive cell, 18.88 Å³ per atom, 4.08 g/cm³", "Neighbours: Cs has 10 O at 3.05 to 3.39 Å. V has 4 O (1 at 1.61, 1 at 1.62 and 2 at 1.79 Å) [VO₄ tetrahedron, uneven bonds]. O1 has 2 V at 1.79 Å (148° apart) and 2 Cs at 3.08 Å. O2 has 1 V at 1.62 Å and 4 Cs (1 at 3.05, 2 at 3.22 and 1 at 3.33 Å). O3 has 1 V at 1.61 Å and 4 Cs (1 at 3.27, 1 at 3.29 and 2 at 3.39 Å). The shortest V–V distance is 3.44 Å, Cs–V 3.76 Å and Cs–Cs 3.84 Å.", "Formation energy: −2.458 eV per atom, from bcc Cs (space group Im-3m), bcc V (space group Im-3m, ferromagnetic in the lowest state that our search found in HSEsol, unlike the real metal) and O₂ molecules.", "Magnetism: no moments.", "r²SCAN had relaxed the crystal to 19.42 Å³ per atom.", "Band gap (HSEsol): 4.85 eV, indirect, from a point near k = (0.5, 0, 0.33) to the zone-boundary point k = (0.5, 0, 0). The least direct gap is 4.88 eV, at the zone-boundary point k = (0.5, 0, 0). On this structure r²SCAN's gap is 3.65 eV, and its least direct gap is 3.67 eV. Here k is in the reciprocal axes of the conventional cell."]}, "run_times": {"this_calculation": ["r²SCAN single point, 4 runs (20 atoms): from 8 s (8 k-points) to 21 s (100 k-points) on 4 vCPUs (AMD EPYC), summing to 66 s.", "r²SCAN relaxation (20 atoms, 24 k-points, 8 steps): 7 s on 16 vCPUs (AMD EPYC).", "HSEsol relaxation (20 atoms, 8 k-points, 6 steps): 2.7 min on 16 vCPUs (Intel Xeon).", "r²SCAN single point with band energies (20 atoms, 24 k-points, bands at 58 k-points): 13 s on 16 vCPUs (Intel Xeon).", "r²SCAN single point with band energies (20 atoms, 24 k-points, bands at 23 k-points): 18 s on 4 vCPUs (AMD EPYC).", "HSEsol single point with band energies (20 atoms, 18 k-points, bands at 4 k-points): 92 s on 16 vCPUs (Intel Xeon).", "Together these used 78 vCPU-minutes."]}}